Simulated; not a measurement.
{"formula": "Na2SrMg(PO4)2", "space_group": "C2/c", "property": "lattice thermal conductivity", "of": {"temperature_K": 300}, "method": {"name": "the phonons' Boltzmann equation with three-phonon, four-phonon and isotope scattering, and wave-like tunnelling between branches, on forces from r²SCAN", "program": "The DFT code, and phono3py 4.13, with our own scripts for the force constants, the four-phonon rates and the isotopes' scattering", "known_error": "In our test of r²SCAN near 300 K on 44 crystals that are bonded in three dimensions, it lay typically 13% above single crystals' measured values and 50% above polycrystals', and one in ten was off by a factor of 2. Our first tests had four-phonon rates from the quartic constants alone. With this record's method, on r²SCAN's or r²SCAN+rVV10's forces from the DFT code, 68 crystals' conductivities near 300 K lay a median of 12% above their measured values, and missed them by a factor of 1.3 on average. Most of those have no molecular ion."}, "notes": ["The crystal is taken as perfectly ordered, and any mixing of its elements on one kind of site, as in a solid solution, would usually lower the conductivity, and greatly if their masses differ widely.", "The conductivity is a mean over directions, for the perfect lattice as it is at 0 K, whether or not that survives to this temperature.", "The force constants were fitted to the forces in 70 randomly displaced supercells, with Born charges found by perturbation theory with r²SCAN.", "The strongest bonds set the cubic forces' share, which says little of a loosely held atom.", "The carriers' medians are weighted by the heat that each mode carries, and that of the free path needn't be the product of the other two. These medians follow whichever modes still carry the heat, so more scattering can raise them.", "Branches are counted from the lowest at each wavevector.", "The phonons' mesh has 210 wavevectors, and a listed mode's share of the heat is that of all its equivalent wavevectors together. The modes nearest Γ also stand for the longer waves that the mesh misses, so their shares, and those of the lowest frequencies, depend on the mesh. The four-phonon rates are sampled at random, so the lifetime and share of a mode that is scattered mostly that way can be far off.", "Tunnelling between branches is in the conductivity, and is left out of the shares of the heat and of the medians.", "An element's sites are numbered in the order in which the structure lists them.", "Wavevectors q are in the reciprocal axes of the conventional cell.", "The remaining notes are on the crystal's structure and ground state.", "The gap in r²SCAN is typically 20 to 30% too narrow, by our tests."], "structure": {"cell": {"a": 9.068, "b": 5.297, "c": 13.475, "beta": 89.94}, "sites": [["Na", "8f", 0.1674, 0.4767, 0.4111], ["Sr", "4e", 0, 0.9408, 0.25], ["Mg", "4a", 0, 0, 0], ["P", "8f", 0.1672, 0.4798, 0.1328], ["O", "8f", 0.0711, 0.2464, 0.1093], ["O", "8f", 0.1012, 0.2878, 0.5788], ["O", "8f", 0.1726, 0.4674, 0.7437], ["O", "8f", 0.1764, 0.065, 0.909]], "relaxed_in": "r²SCAN", "starting_structure": "a calculated one from the Open Quantum Materials Database"}, "values": {"conductivity_W_per_m_K": 2.0, "conductivity_by_axis_W_per_m_K": {"a": 2.1, "b": 2.2, "c": 1.6}, "isotopically_pure_conductivity_W_per_m_K": 2.0, "conductivity_in_100_nm_grains_W_per_m_K": 1.8, "conductivity_by_axis_within_one_100_nm_grain_W_per_m_K": {"a": 1.9, "b": 2.0, "c": 1.5}, "frequency_below_which_heat_is_carried_in_100_nm_grains_cm-1": {"50%": 91, "90%": 331}, "percent_of_heat_by_the_lowest_three_branches_in_100_nm_grains": 36, "lattice_thermal_diffusivity_mm2_per_s": 0.78, "isochoric_heat_capacity_MJ_per_m3_K": 2.53, "heat_carriers": {"median_free_path_nm": 4.4, "median_speed_km_per_s": 2.7, "median_lifetime_ps": 1.8, "percent_of_heat_capacity_that_carries_half_the_heat": 1.1}, "frequency_below_which_heat_is_carried_cm-1": {"50%": 77, "90%": 246}, "percent_of_heat_by_frequency_cm-1": {"0 to 50": 30, "50 to 100": 29, "100 to 150": 14, "150 to 200": 9, "200 to 250": 8, "250 to 300": 1, "300 to 350": 1, "350 to 400": 3, "400 to 450": 1, "over 450": 4}, "percent_of_heat_by_branch": {"1": 17, "2": 20, "3": 5, "4": 11, "5": 5, "6": 2, "7 to 84": 39}, "modes_that_carry_the_most_heat": [{"branch": 1, "at": "q = (1/5, 0, 0)", "equivalent_wavevectors": 2, "frequency_cm-1": 28, "speed_km_per_s": 3.8, "lifetime_ps": 21, "percent_of_heat": 4.2}, {"branch": 2, "at": "q = (1/5, 1/7, 0)", "equivalent_wavevectors": 4, "frequency_cm-1": 45, "speed_km_per_s": 3.8, "lifetime_ps": 9.0, "percent_of_heat": 3.7}, {"branch": 4, "at": "q = (0, 1/7, 0)", "equivalent_wavevectors": 2, "frequency_cm-1": 62, "speed_km_per_s": 5.8, "lifetime_ps": 4.8, "percent_of_heat": 3.0}, {"branch": 2, "at": "q = (0, 1/7, 0)", "equivalent_wavevectors": 2, "frequency_cm-1": 37, "speed_km_per_s": 3.9, "lifetime_ps": 11, "percent_of_heat": 2.9}, {"branch": 2, "at": "q = (0, 0, 1/3)", "equivalent_wavevectors": 2, "frequency_cm-1": 32, "speed_km_per_s": 3.8, "lifetime_ps": 12, "percent_of_heat": 2.9}, {"branch": 1, "at": "q = (0, 1/7, 0)", "equivalent_wavevectors": 2, "frequency_cm-1": 36, "speed_km_per_s": 3.9, "lifetime_ps": 8.6, "percent_of_heat": 2.4}, {"branch": 1, "at": "q = (0, 0, 1/3)", "equivalent_wavevectors": 2, "frequency_cm-1": 30, "speed_km_per_s": 3.3, "lifetime_ps": 12, "percent_of_heat": 2.3}, {"branch": 4, "at": "q = (0, 0, 1/3)", "equivalent_wavevectors": 2, "frequency_cm-1": 54, "speed_km_per_s": 6.3, "lifetime_ps": 3.2, "percent_of_heat": 2.2}], "heat_capacity_weighted_anharmonic_linewidth_percent_of_frequency": 3.4, "cubic_forces_at_classical_thermal_displacements_percent_of_harmonic": 14, "four_phonon_percent_of_heat_carrying_phonons_scattering": 19, "tunnelling_percent_of_conductivity": 30}, "ground_state": {"method": "r²SCAN", "program": "dft", "energy_above_hull_meV_per_atom": 0, "magnetic_order": "none"}, "notes_on_the_results": {"notes": ["The isotopes' scattering is by Tamura's formula, with each atom's density of modes from our own sum over 11,904 wavevectors, in place of phono3py's widths.", "The four-phonon rates are our own sum of the golden rule. Beside the quartic constants, their amplitude has the cubic ones in second order, which cancel much of the quartic term where stiff bonds swing.", "Resonances, which the three-phonon rates already count, are subtracted from the four-phonon ones, and a rate that then falls below zero is set to zero.", "The conductivity along c may not be converged, since the mesh of phonons has no more wavevectors along c than the coarser one that checks it.", "The conductivity would be 18% higher without four-phonon scattering, and 1% lower in the relaxation-time approximation.", "Our own correction for the longest sound waves, which phono3py's mesh samples poorly, gives 11% of the conductivity.", "The grains' walls are taken to scatter every phonon. The conductivity in grains includes 0.59 W/(m K) of tunnelling, which was calculated again with the walls' scattering added to the modes' widths. The values by axis within one grain include tunnelling.", "Tunnelling isn't calculated again for the mean values without four-phonon scattering and with one isotope of each element, but is held at 0.59 W/(m K).", "By the fitted force constants, the lowest optical mode at Γ is 51 cm⁻¹, moving the atoms mostly along a, with 62% of its kinetic energy on Sr and 28% on O (13% on O4); and the lowest mode of the waves that double the cell, at q = (0, 0, 1/2), is 42 cm⁻¹, moving the atoms mostly along a, with 41% of its kinetic energy on Sr, 29% on O (10% on O4), 13% on P and 11% on Na. A mode can be low because its atoms are heavy, so these shares needn't show which atom is held most loosely.", "A separate calculation of its harmonic spectrum, by frozen waves, found no imaginary mode at its own wavevectors."]}, "run_times": {"this_property": ["Drawing of randomly displaced supercells: 2 s on 4 vCPUs (AMD EPYC).", "r²SCAN single point, 68 runs: from 7 s (84 atoms, 4 k-points) to 38 s (140 atoms, 2×2×2 k-mesh) on 16 vCPUs (AMD EPYC), summing to 16 min.", "r²SCAN single point, 6 runs (84 atoms, 3 k-points): 22 to 24 s each on 4 vCPUs (AMD EPYC), summing to 2.3 min.", "r²SCAN DFPT permittivity and Born charges with their ground state (28 atoms, 32 k-points, further k-points of its own for the field's response): 20 s on 16 vCPUs (AMD EPYC).", "phono3py and our own script, phonon Boltzmann transport with three-phonon scattering and randomly sampled four-phonon processes, after a fit of force constants to given forces (28 atoms, 210 three-phonon q-points): 22 min on 16 vCPUs (AMD EPYC).", "Together these used 10 vCPU-hours."]}}